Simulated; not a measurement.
{"defect": "S in place of O", "place": "1.2 Å into the amorphous HfO₂ from interface 1, monolayer MoS₂ under amorphous HfO₂", "stack": "amorphous HfO₂ on monolayer MoS₂", "series": ["S on the O site of amorphous HfO₂ in a stack of amorphous HfO₂ on monolayer MoS₂, by its depth at interface 1, monolayer MoS₂ under amorphous HfO₂"], "model": "The clean cell has 198 atoms and is 12.7 × 11.0 Å in the plane. It repeats 6 Å of monolayer MoS₂ and 13 Å of amorphous HfO₂, with no vacuum. The periodic stack alternates unstrained monolayer MoS₂ with amorphous HfO₂, whose outermost O atoms are 11 Å apart, across van der Waals gaps. One S atom has a weak bond of 2.9 Å to an exposed Hf. The oxide's faces have 2.9 hydroxyl groups per nm². The oxide was melted and quenched alone, between flat walls, on the learned potential NEP89, and then annealed on the learned potential PET-MAD, while a restraint kept the film from polarising along the normal. This one was chosen from 8 that r²SCAN+rVV10 relaxed, by their energies, gaps, built-in fields and odd coordinations. r²SCAN+rVV10 aged it by keeping whichever of 252 local disturbances lowered it without ordering the glass further, and relaxed its atoms and its period. It is one model of many possible local structures.", "method": "Plane-wave PAW DFT in our DFT code, with waves that fade out about a cutoff of 510 eV and end at 561, the one k-point (¼, ¼, ¼) and 0.01 eV of Gaussian smearing. The meta-GGA r²SCAN and the screened hybrid HSE06 each relaxed all the atoms, at a fixed lattice. In this stack r²SCAN has rVV10 and HSE06 has D3(BJ), and the others have no dispersion. In the model that corrects for periodic images, the sheet has its bulk crystal's permittivities over one layer's spacing, and a further 0.6 Å of vacuum, with smoothed edges, parts it from the insulator on each side. That width was fitted to the far atoms' potentials in 58 charged states of such stacks with glasses, and in five with h-BN. The learned potential PET-MAD, which knows no charge, relaxed 42 starts near this site and proposed 15 forms. Rough neutral single points, and then the relaxed states' orbitals, suggested which charges could be stable with the Fermi level between about -0.8 and 3.7 eV on HSE06's scale below. No charge past ±4 was tried, nor past ±2 in a cell that differs from the clean one only by an O atom or an added H. This case is an exception, as its search went on to +6. r²SCAN relaxed the likeliest forms, and some that were built by rule, with the charge +6, +5, +4, +3, +2, +1 or 0. In each charge that it held, it also relaxed any new form among the lowest two that another learned potential found from those forms and 32 or more distortions. That search had two rounds, whose starts and forms are counted together, repeats included. The second had more and other distortions, and handed up to twice as many forms to r²SCAN. At the last, one or more charges were also relaxed from the next charge's atoms. In the end, in the model of the images, one Gaussian and its dipole were replaced, unless that gave a lower energy, by three Gaussian charges of either sign, at the defect's centre and 4 Å above and below it, which add up to its own and are fitted to the far atoms' potential. The forms were then ranked again. HSE06 relaxed the lowest of them and further starts, with the charge +6, +5, +4, +3, +2, +1 or 0. Each charge's lowest state was then solved again, in every functional, with a free spin and a search for lower electronic states. A charge counts only if it stays at the defect. Its periodic images are removed by this study's own solution of Komsa and Pasquarello's model, with a Gaussian charge and a fitted dipole between layers of calculated permittivity, lined up at the far atoms. As a check, HSE06 relaxed each state again in a cell of twice the area, without that search. A layer's band edges are calculated apart, in the same functional on a k-mesh, and lined up by the potential at its inner atoms. They are the bulk material's, and lack a thin layer's confinement, though a monolayer's are those of the lone sheet. A crystal's have r²SCAN's shift from spin–orbit coupling, which nothing else has, and a glass's lie in the tails of its bands. No energy has vibrations or temperature.", "known_errors": "Against 10 measured levels of dangling bonds at Si and SiC under SiO₂, HSE06 was 0.58 eV off on average (28% of the gap). That failed our check, as it did no better between like cases than predicting no change. On Si its +1/0 levels were on average 0.31 eV too low (28%), and its 0/−1 levels 0.13 eV too high (12%). On SiC those of a C adatom over a second-layer C, which may not be the measured centre, were 2.01 eV too high (62%). Against 46 measured levels of main-group defects in bulk crystals, placed in the middle of such stacks' channels, HSE06 gave a value for 43, and was 0.13 eV off on average (7% of the gap). That missed our marks, but beat predicting no change between like cases. Against 24 measured levels of transition metals placed likewise, HSE06 was 0.18 eV off on average (13% of the gap). That passed our check. Against 9 measured levels in insulators, which are less surely assigned, HSE06 gave a value for 7, and was 0.54 eV off on average (8% of the insulator's calculated gap), mostly too low. That missed our marks, but beat predicting no change between like cases. Against 36 measured valence offsets at insulators, HSE06 was 0.73 eV off on average (36% of their size), mostly too low. That missed our marks, but beat predicting no change between like cases. HSE06's isotropic hyperfine couplings were a median of 22% from 9 measured ones. That missed our marks, but beat predicting no change between like cases. A 4×4 k-mesh moved r²SCAN's formation energies of seven defects by up to 0.03 eV (about 1%) in a stack on Si that is 12 Å wide, and a Si vacancy's by 0.18 eV (about 5%) in one of 11 Å. The search for forms had one round unless the method says two, and it can miss a lower one, above all in a glass. After one round, a harder search put some charge over 0.1 eV lower in r²SCAN in 18 of 70 random defects, by 0.55 eV on average (19% of those formation energies) and up to 1.3. After two, a third round did so in 8 of 50 others, by 0.47 eV on average (23% of those formation energies) and up to 1.0. A state with fewer than two unpaired electrons had our DFT code's light search for lower electronic states, and its standard one lowered none of 180 such states. In 139 defects, VASP's r²SCAN levels on the same structures differed by 0.02 eV on average (0.8% of the first layer's HSE06 gap).", "notes": ["In HSE06 these atoms have left their sites in the clean stack, by up to 2.3 Å: in charge +6, +5 and +4, S199, O95, O160 and O183; in charge +3 and +2, S199 and O183; in charge +1, S199. The energies and levels of such a charge include that rearrangement.", "In charge +2 the atoms ended in different forms in HSE06 and r²SCAN, so part of their difference is one of structure.", "In HSE06's charge +6, +5 and +4 the stack has rebonded well beyond the defect, and an atom over 5 Å away has moved by over 1 Å. Its energy and levels include that rearrangement.", "In HSE06's charge +6 and +4 the whole sheet has slid along the film, as only so small a cell allows. That is in its energy.", "A cell of twice the area moves HSE06's energy of charge +5 by -0.69 eV and +4 by -0.30 eV, so the values aren't converged to better than that.", "In a cell of twice the area, charge +5 and +4 relaxed to other bonds, which is part of its change there.", "In HSE06's charge +6 the atoms that have moved or rebonded reach nearly or right across the cell, so that form may need its own periodic images. ", "The defect may have further levels in its own layer's wider gap, since a charge whose orbital lies in the bands of monolayer MoS₂ can't be kept on it here.", "A level within about 1 eV of an edge of amorphous HfO₂ may be that of a carrier which the glass traps by itself, beside the defect.", "At a level outside the gap of monolayer MoS₂, one of the two charges would in time give its carrier to those bands. It stays at the defect here, since this thin cell's gap is wider or its own atoms hold it."], "conventions": "Edges, levels and orbitals count from each functional's own valence edge of monolayer MoS₂, where that layer comes nearest to the defect. A formation energy has the Fermi level there, and exchanges atoms with orthorhombic S₈ and O₂ molecules. A solid element has its r²SCAN structure, a dense k-mesh, and no spin unless it's Cr, Mn, Fe, Co or Ni. Atoms keep their numbers in the clean stack. The near atoms' places count from the defect's centre, with z across the layers. Each is at its periodic image nearest that, so a bond may cross the cell's edge. An IAO charge is an atom's charge in our DFT code's intrinsic atomic orbitals. A distortion leaves out any shift of the whole sheet against the film.", "the_site_in_the_clean_stack_in_HSE06": {"atoms": [{"atom": "O124", "bonds_angstrom": ["Hf 2.104", "Hf 2.111", "Hf 2.157"], "bond_angles_degrees": [97.3, 108.5, 146.5], "iao_charge": -0.79}]}, "band_edges_eV": {"HSE06": {"monolayer MoS₂": {"valence": 0.0, "conduction": 2.12}, "amorphous HfO₂": {"valence": -0.83, "conduction": 4.73}}, "HISS": {"monolayer MoS₂": {"valence": 0.0, "conduction": 2.14}, "amorphous HfO₂": {"valence": -1.26, "conduction": 5.1}}, "TASK": {"monolayer MoS₂": {"valence": 0.0, "conduction": 1.76}, "amorphous HfO₂": {"valence": -0.37, "conduction": 4.95}}, "r²SCAN": {"monolayer MoS₂": {"valence": 0.0, "conduction": 1.73}, "amorphous HfO₂": {"valence": -0.42, "conduction": 3.99}}}, "lowest held charges as the Fermi level rises through the gap of monolayer MoS₂": {"HSE06": ["+5", "+4", "0"], "HISS": ["+5", "+4", "0"], "TASK": ["+5", "+4", "0"], "r²SCAN": ["+4", "+2", "0"]}, "charge_transition_levels": [{"charges": "+6/+5", "eV": {"HSE06": -0.18, "HISS": -0.25, "TASK": -0.32, "r²SCAN": -0.5}, "against monolayer MoS₂": {"under the valence edge": ["HSE06", "HISS", "TASK", "r²SCAN"]}, "in_HSE06": {"both_charges_can_be_the_lowest": true, "note": "The two charges differ in their bonds, so the distortion and any relaxation energy include that rebonding, which may have a barrier.", "from the edges of monolayer MoS₂, eV": {"over_valence": -0.18, "under_conduction": 2.3}, "from the edges of amorphous HfO₂, eV": {"over_valence": 0.64, "under_conduction": 4.91}, "at the fixed atoms of charge +6": {"vertical_level_eV": 1.13, "relaxation_energy_eV": 1.32}}}, {"charges": "+5/+4", "eV": {"HSE06": 0.2, "HISS": 0.26, "TASK": 0.19, "r²SCAN": -0.11}, "against monolayer MoS₂": {"in the gap": ["HSE06", "HISS", "TASK"], "under the valence edge": ["r²SCAN"]}, "in_HSE06": {"both_charges_can_be_the_lowest": true, "mass_weighted_distortion_angstrom_root_u": 4.3, "note": "The two charges differ in their bonds, so the distortion and any relaxation energy include that rebonding, which may have a barrier.", "from the edges of monolayer MoS₂, eV": {"over_valence": 0.2, "under_conduction": 1.92}, "from the edges of amorphous HfO₂, eV": {"over_valence": 1.02, "under_conduction": 4.53}, "at the fixed atoms of charge +5": {"vertical_level_eV": 0.96, "relaxation_energy_eV": 0.76}, "eV in a cell of twice the area": 0.58}}, {"charges": "+4/+3", "eV": {"HSE06": 1.94, "HISS": 2.17, "TASK": 1.76}, "against monolayer MoS₂": {"in the gap": ["HSE06"], "over the conduction edge": ["HISS", "TASK"]}, "in_HSE06": {"both_charges_can_be_the_lowest": false, "mass_weighted_distortion_angstrom_root_u": 25.5, "note": "The two charges differ in their bonds, so the distortion and any relaxation energy include that rebonding, which may have a barrier.", "from the edges of monolayer MoS₂, eV": {"over_valence": 1.94, "under_conduction": 0.18}, "from the edges of amorphous HfO₂, eV": {"over_valence": 2.76, "under_conduction": 2.79}, "eV in a cell of twice the area": 2.3}}, {"charges": "+4/+2", "eV": {"HSE06": 1.15, "HISS": 1.33, "TASK": 0.88, "r²SCAN": 0.64}, "against monolayer MoS₂": {"in the gap": ["HSE06", "HISS", "TASK", "r²SCAN"]}}, {"charges": "+4/0", "eV": {"HSE06": 1.12, "HISS": 1.27, "TASK": 0.76, "r²SCAN": 0.68}, "against monolayer MoS₂": {"in the gap": ["HSE06", "HISS", "TASK", "r²SCAN"]}, "in_HSE06": {"both_charges_can_be_the_lowest": true, "mass_weighted_distortion_angstrom_root_u": 28.9, "note": "The two charges differ in their bonds, so the distortion and any relaxation energy include that rebonding, which may have a barrier.", "from the edges of monolayer MoS₂, eV": {"over_valence": 1.12, "under_conduction": 1.0}, "from the edges of amorphous HfO₂, eV": {"over_valence": 1.95, "under_conduction": 3.61}, "eV in a cell of twice the area": 1.2}}, {"charges": "+3/+2", "eV": {"HSE06": 0.36, "HISS": 0.48, "TASK": -0.01}, "against monolayer MoS₂": {"in the gap": ["HSE06", "HISS"], "under the valence edge": ["TASK"]}, "in_HSE06": {"both_charges_can_be_the_lowest": false, "mass_weighted_distortion_angstrom_root_u": 8.0, "note": "The two charges differ in their bonds, so the distortion and any relaxation energy include that rebonding, which may have a barrier.", "from the edges of monolayer MoS₂, eV": {"over_valence": 0.36, "under_conduction": 1.76}, "from the edges of amorphous HfO₂, eV": {"over_valence": 1.18, "under_conduction": 4.37}, "at the fixed atoms of charge +3": {"vertical_level_eV": 1.5, "relaxation_energy_eV": 1.14}, "eV in a cell of twice the area": 0.34}}, {"charges": "+2/+1", "eV": {"HSE06": 1.53, "HISS": 1.7, "TASK": 0.78, "r²SCAN": 1.06}, "against monolayer MoS₂": {"in the gap": ["HSE06", "HISS", "TASK", "r²SCAN"]}, "in_HSE06": {"both_charges_can_be_the_lowest": false, "mass_weighted_distortion_angstrom_root_u": 18.9, "note": "The two charges differ in their bonds, so the distortion and any relaxation energy include that rebonding, which may have a barrier.", "from the edges of monolayer MoS₂, eV": {"over_valence": 1.53, "under_conduction": 0.59}, "from the edges of amorphous HfO₂, eV": {"over_valence": 2.36, "under_conduction": 3.2}, "eV in a cell of twice the area": 1.49}}, {"charges": "+2/0", "eV": {"HSE06": 1.09, "HISS": 1.22, "TASK": 0.64, "r²SCAN": 0.72}, "against monolayer MoS₂": {"in the gap": ["HSE06", "HISS", "TASK", "r²SCAN"]}}, {"charges": "+1/0", "eV": {"HSE06": 0.66, "HISS": 0.74, "TASK": 0.5, "r²SCAN": 0.39}, "against monolayer MoS₂": {"in the gap": ["HSE06", "HISS", "TASK", "r²SCAN"]}, "in_HSE06": {"both_charges_can_be_the_lowest": false, "mass_weighted_distortion_angstrom_root_u": 6.9, "note": "The two charges differ in their bonds, so the distortion and any relaxation energy include that rebonding, which may have a barrier.", "from the edges of monolayer MoS₂, eV": {"over_valence": 0.66, "under_conduction": 1.46}, "from the edges of amorphous HfO₂, eV": {"over_valence": 1.49, "under_conduction": 4.07}, "at the fixed atoms of charge +1": {"vertical_level_eV": 1.69, "relaxation_energy_eV": 1.03}, "eV in a cell of twice the area": 0.67}}], "U = E(q+1) + E(q−1) − 2E(q), in eV, by q": {"+5": {"HSE06": 0.38, "HISS": 0.5, "TASK": 0.51}, "+4": {"HSE06": 1.74, "HISS": 1.92, "TASK": 1.57}, "+3": {"HSE06": -1.58, "HISS": -1.69, "TASK": -1.76}, "+2": {"HSE06": 1.17, "HISS": 1.22, "TASK": 0.78}, "+1": {"HSE06": -0.87, "HISS": -0.96, "TASK": -0.28, "r²SCAN": -0.66}}, "charge_states": [{"charge": "+6", "formation_energy_eV": {"HSE06": -2.08, "HISS": -2.31, "r²SCAN": 0.65}, "in_HSE06": {"net_spin_moment_mu_B": 0, "atoms": [{"atom": "S199", "bonds_angstrom": {"O160": 1.475, "O183": 1.494, "S7": 2.201}, "bond_angles_degrees": [97.5, 103.9, 107.9], "iao_charge": 1.45}, {"atom": "Hf52", "bonds_angstrom": {"O186": 2.042, "O174": 2.056, "O108": 2.077, "O143": 2.111, "O159": 2.16, "O168": 2.18}, "iao_charge": 1.6, "iao_charge_in_the_clean_stack": 1.61}, {"atom": "O95", "bonds_angstrom": {"Hf77": 2.163, "Hf69": 2.193, "Hf75": 2.206}, "bond_angles_degrees": [99.1, 101.7, 158.5], "iao_charge": -0.86, "iao_charge_in_the_clean_stack": -0.81}, {"atom": "Hf74", "bonds_angstrom": {"O99": 1.963, "O139": 1.972, "O162": 2.02, "O144": 2.03, "O98": 2.074}, "iao_charge": 1.59, "iao_charge_in_the_clean_stack": 1.54}, {"atom": "O143", "bonds_angstrom": {"Hf75": 2.026, "Hf67": 2.096, "Hf52": 2.111}, "bond_angles_degrees": [101.0, 119.3, 138.9], "iao_charge": -0.77, "iao_charge_in_the_clean_stack": -0.79}, {"atom": "Hf75", "bonds_angstrom": {"O128": 1.949, "O143": 2.026, "O166": 2.086, "O139": 2.126, "O95": 2.206, "O99": 2.386, "O132": 2.648}, "iao_charge": 1.56, "iao_charge_in_the_clean_stack": 1.46}, {"atom": "O160", "bonds_angstrom": {"S199": 1.475, "Hf69": 2.189}, "bond_angles_degrees": [133.7], "iao_charge": -0.8, "iao_charge_in_the_clean_stack": -0.78}, {"atom": "Hf77", "bonds_angstrom": {"O168": 1.958, "O138": 1.963, "O139": 2.062, "O95": 2.163, "O121": 2.335}, "iao_charge": 1.6, "iao_charge_in_the_clean_stack": 1.57}], "new_bonds_angstrom": {"S7–S199": 2.2, "Hf52–O143": 2.11, "Hf53–O180": 2.09, "Hf69–O95": 2.19, "Hf75–O99": 2.39, "Hf75–O132": 2.65, "Hf77–O121": 2.34, "Hf93–O130": 2.26, "O160–S199": 1.48, "O183–S199": 1.49}, "broken_bonds_angstrom": {"Hf52–O95": 3.64, "Hf74–O143": 3.54, "Hf75–O160": 4.57, "Hf77–O183": 3.94, "Hf79–O169": 2.87}, "largest_move_of_a_host_atom_angstrom": {"within 5 Å": 1.99, "beyond": 1.05}, "localised_orbitals": [{"eV": 1.16, "spin": "both", "filling": 0.0, "share_on_the_near_atoms": 0.62, "largest_shares": {"S199": 0.25, "S7": 0.14, "Mo17": 0.1, "O183": 0.06}}], "included_correction_for_periodic_images_eV": 2.47, "near_atoms_angstrom": {"O160": [-1.27, 0.05, -0.38], "O183": [0.73, 1.37, -0.32], "S199": [-0.68, 1.33, -0.81], "O157": [1.72, -0.79, 1.72], "O178": [-1.31, -2.16, 0.77], "Hf53": [1.79, 1.22, 1.52], "Hf73": [0.46, -2.48, 1.52], "Hf69": [-2.78, -0.5, 1.11], "S7": [-0.49, 0.86, -2.95], "O110": [0.49, 1.24, 3.03], "O95": [-2.87, 1.69, 0.97], "S39": [1.13, -1.95, -2.83], "O105": [0.18, -1.92, 3.36], "O137": [3.55, -1.62, 0.01], "O129": [-2.39, -0.88, 2.98], "S18": [2.76, 0.8, -2.86], "O170": [2.05, -3.66, 1.11], "O121": [0.07, 4.31, 0.6], "Hf77": [-2.17, 3.73, 0.9], "O166": [-4.6, 0.01, 1.96], "O168": [-1.97, 4.06, 2.82], "Hf75": [-5.02, 1.97, 1.38], "O139": [-4.22, 3.82, 0.7], "O159": [-0.71, 2.88, 5.02], "O138": [-2.28, -5.42, 0.22], "Hf52": [-2.79, 2.83, 4.42], "O143": [-4.52, 2.54, 3.25], "O108": [-3.51, 0.98, 5.02], "O128": [-6.16, 1.2, 0.0], "O98": [-4.45, -4.39, 1.73], "O132": [5.74, 1.85, 3.18], "O99": [5.84, 3.49, 1.19], "O162": [-6.14, -4.34, -0.11], "O186": [-2.84, 2.93, 6.46], "O174": [-4.1, 4.39, 4.73], "Hf74": [-5.7, 5.07, 1.07], "Hf67": [-5.98, 3.44, 4.47], "O144": [-6.02, 5.25, 3.07]}}}, {"charge": "+5", "formation_energy_eV": {"HSE06": -2.26, "HISS": -2.56, "r²SCAN": 0.15}, "in_HSE06": {"net_spin_moment_mu_B": 1, "atoms": [{"atom": "S199", "bonds_angstrom": {"O183": 1.506, "O160": 1.511, "Hf77": 2.936}, "bond_angles_degrees": [104.1, 105.0, 117.6], "iao_charge": 1.24}, {"atom": "Hf52", "bonds_angstrom": {"O186": 2.044, "O174": 2.067, "O108": 2.079, "O143": 2.1, "O159": 2.141, "O168": 2.179}, "iao_charge": 1.58, "iao_charge_in_the_clean_stack": 1.61}, {"atom": "O95", "bonds_angstrom": {"Hf77": 2.147, "Hf69": 2.152, "Hf75": 2.158}, "bond_angles_degrees": [100.5, 104.1, 150.6], "iao_charge": -0.84, "iao_charge_in_the_clean_stack": -0.81}, {"atom": "Hf74", "bonds_angstrom": {"O99": 1.967, "O139": 1.976, "O144": 2.02, "O162": 2.027, "O98": 2.08}, "iao_charge": 1.6, "iao_charge_in_the_clean_stack": 1.54}, {"atom": "O143", "bonds_angstrom": {"Hf75": 2.065, "Hf52": 2.1, "Hf67": 2.102}, "bond_angles_degrees": [100.4, 113.8, 145.4], "iao_charge": -0.79, "iao_charge_in_the_clean_stack": -0.79}, {"atom": "Hf75", "bonds_angstrom": {"O128": 1.944, "O143": 2.065, "O166": 2.115, "O95": 2.158, "O139": 2.18, "O99": 2.293, "O132": 2.442}, "iao_charge": 1.55, "iao_charge_in_the_clean_stack": 1.46}, {"atom": "O160", "bonds_angstrom": {"S199": 1.511, "Hf69": 2.208}, "bond_angles_degrees": [129.3], "iao_charge": -0.78, "iao_charge_in_the_clean_stack": -0.78}, {"atom": "Hf77", "bonds_angstrom": {"O138": 1.946, "O168": 1.974, "O139": 1.977, "O95": 2.147, "S199": 2.936}, "iao_charge": 1.55, "iao_charge_in_the_clean_stack": 1.57}], "new_bonds_angstrom": {"Hf52–O143": 2.1, "Hf53–O180": 2.11, "Hf69–O95": 2.15, "Hf75–O99": 2.29, "Hf75–O132": 2.44, "Hf77–S199": 2.94, "Hf93–O130": 2.27, "O160–S199": 1.51, "O183–S199": 1.51}, "broken_bonds_angstrom": {"Hf52–O95": 3.8, "Hf74–O143": 3.66, "Hf75–O160": 4.67, "Hf77–O183": 3.87, "Hf88–O180": 2.83}, "largest_move_of_a_host_atom_angstrom": {"within 5 Å": 2.35, "beyond": 1.07}, "hirshfeld_spins": {"S199": 0.45, "O160": 0.15, "O183": 0.14, "Hf77": 0.07}, "hyperfine_couplings_MHz": [{"atom": "S199", "isotope": "S-33", "isotropic": 63.0, "principal_values": [2.9, 8.8, 177.4]}, {"atom": "O160", "isotope": "O-17", "isotropic": -16.7, "principal_values": [-72.2, 10.4, 11.7]}, {"atom": "O183", "isotope": "O-17", "isotropic": -17.2, "principal_values": [-69.3, 8.2, 9.5]}, {"atom": "Hf77", "isotope": "Hf-177", "isotropic": 49.3, "principal_values": [43.6, 44.5, 59.6]}], "localised_orbitals": [{"eV": 0.74, "spin": "down", "filling": 0.0, "share_on_the_near_atoms": 0.88, "largest_shares": {"S199": 0.43, "O160": 0.13, "O183": 0.13, "Hf77": 0.08}}], "included_correction_for_periodic_images_eV": 1.41, "near_atoms_angstrom": {"O160": [-0.71, 0.54, 0.43], "S199": [-0.44, 1.81, -0.34], "O183": [1.04, 2.03, -0.18], "O178": [-1.16, -2.0, 0.63], "O157": [1.95, -0.61, 1.69], "Hf73": [0.6, -2.25, 1.45], "Hf69": [-2.64, -0.32, 1.07], "Hf53": [1.99, 1.39, 1.56], "S7": [-1.09, 0.37, -2.85], "O110": [0.7, 1.41, 3.08], "S18": [2.08, 0.37, -2.83], "O95": [-2.96, 1.79, 0.8], "O105": [0.34, -1.68, 3.3], "S39": [0.5, -2.38, -2.83], "O129": [-2.25, -0.72, 2.94], "O137": [3.78, -1.51, -0.01], "O170": [2.23, -3.4, 1.1], "Hf77": [-2.24, 3.81, 0.86], "O166": [-4.51, 0.12, 1.95], "O168": [-1.79, 4.14, 2.75], "Hf75": [-5.02, 2.09, 1.37], "O138": [-2.04, -5.35, 0.23], "O139": [-4.2, 3.99, 0.69], "O159": [-0.54, 3.01, 5.01], "Hf52": [-2.59, 2.95, 4.4], "O143": [-4.3, 2.68, 3.22], "O108": [-3.32, 1.1, 5.0], "O128": [-6.05, 1.37, -0.12], "O98": [-4.3, -4.26, 1.62], "O132": [5.96, 1.96, 3.11], "O99": [5.97, 3.61, 1.16], "O162": [-6.07, -4.13, -0.17], "O174": [-3.9, 4.53, 4.69], "O186": [-2.65, 3.06, 6.44], "Hf74": [-5.67, 5.27, 1.03], "Hf67": [-5.76, 3.57, 4.45], "O144": [-5.84, 5.38, 3.04]}}, "change of HSE06's formation energy in a cell of twice the area, eV": -0.69, "higher_forms_without_the_electronic_search": {"HSE06": [{"eV_higher": 0.1, "net_spin_moment_mu_B": 1, "new_bonds_angstrom": {"Hf52–O143": 2.1, "Hf53–O180": 2.09, "Hf69–O95": 2.16, "Hf75–O99": 2.36, "Hf75–O132": 2.58, "Hf77–O121": 2.5, "Hf77–S199": 2.94, "Hf93–O130": 2.25, "O160–S199": 1.51, "O183–S199": 1.51}, "broken_bonds_angstrom": {"Hf52–O95": 3.75, "Hf74–O143": 3.59, "Hf75–O160": 4.65, "Hf77–O183": 3.82}}]}}, {"charge": "+4", "formation_energy_eV": {"HSE06": -2.06, "HISS": -2.3, "r²SCAN": 0.04}, "in_HSE06": {"net_spin_moment_mu_B": 0, "atoms": [{"atom": "S199", "bonds_angstrom": {"O183": 1.571, "O160": 1.599, "Hf77": 2.718}, "bond_angles_degrees": [98.8, 104.9, 117.2], "iao_charge": 0.87}, {"atom": "Hf52", "bonds_angstrom": {"O186": 2.047, "O174": 2.066, "O108": 2.079, "O143": 2.115, "O159": 2.149, "O168": 2.156}, "iao_charge": 1.58, "iao_charge_in_the_clean_stack": 1.61}, {"atom": "O95", "bonds_angstrom": {"Hf75": 2.109, "Hf69": 2.127, "Hf77": 2.17}, "bond_angles_degrees": [101.7, 107.3, 144.3], "iao_charge": -0.81, "iao_charge_in_the_clean_stack": -0.81}, {"atom": "Hf74", "bonds_angstrom": {"O139": 1.963, "O99": 1.967, "O144": 2.03, "O162": 2.035, "O98": 2.087}, "iao_charge": 1.59, "iao_charge_in_the_clean_stack": 1.54}, {"atom": "O143", "bonds_angstrom": {"Hf75": 2.078, "Hf67": 2.097, "Hf52": 2.115}, "bond_angles_degrees": [100.3, 114.0, 145.6], "iao_charge": -0.8, "iao_charge_in_the_clean_stack": -0.79}, {"atom": "Hf75", "bonds_angstrom": {"O128": 1.948, "O143": 2.078, "O95": 2.109, "O166": 2.112, "O139": 2.177, "O99": 2.316, "O132": 2.479}, "iao_charge": 1.54, "iao_charge_in_the_clean_stack": 1.46}, {"atom": "O160", "bonds_angstrom": {"S199": 1.599, "Hf69": 2.144}, "bond_angles_degrees": [122.6], "iao_charge": -0.82, "iao_charge_in_the_clean_stack": -0.78}, {"atom": "Hf77", "bonds_angstrom": {"O138": 1.95, "O168": 1.985, "O139": 2.018, "O95": 2.17, "S199": 2.718}, "iao_charge": 1.52, "iao_charge_in_the_clean_stack": 1.57}], "new_bonds_angstrom": {"Hf52–O143": 2.11, "Hf53–O180": 2.25, "Hf69–O95": 2.13, "Hf75–O99": 2.32, "Hf75–O132": 2.48, "Hf77–S199": 2.72, "Hf93–O130": 2.37, "O160–S199": 1.6, "O183–S199": 1.57}, "broken_bonds_angstrom": {"Hf52–O95": 3.85, "Hf74–O143": 3.62, "Hf75–O160": 4.61, "Hf77–O183": 3.71}, "largest_move_of_a_host_atom_angstrom": {"within 5 Å": 2.4, "beyond": 1.03}, "localised_orbitals": [{"eV": -0.16, "spin": "both", "filling": 1.0, "share_on_the_near_atoms": 0.55, "largest_shares": {"S199": 0.26, "O160": 0.09, "O183": 0.08, "Hf77": 0.05}}], "included_correction_for_periodic_images_eV": 0.74, "near_atoms_angstrom": {"O160": [-0.64, 0.65, 0.64], "S199": [-0.52, 1.95, -0.28], "O178": [-1.08, -1.98, 0.62], "O183": [1.03, 2.18, -0.15], "O157": [2.01, -0.56, 1.71], "Hf73": [0.67, -2.19, 1.47], "Hf69": [-2.52, -0.29, 1.07], "Hf53": [1.9, 1.47, 1.51], "S7": [-1.31, 0.28, -2.85], "S18": [1.86, 0.3, -2.81], "O110": [0.73, 1.45, 3.12], "O95": [-2.96, 1.77, 0.76], "O105": [0.43, -1.64, 3.33], "O129": [-2.19, -0.71, 2.95], "S39": [0.28, -2.46, -2.83], "O137": [3.83, -1.5, -0.02], "O170": [2.29, -3.33, 1.1], "Hf77": [-2.16, 3.78, 0.88], "O166": [-4.46, 0.12, 1.95], "O168": [-1.7, 4.13, 2.78], "Hf75": [-4.96, 2.08, 1.34], "O138": [-1.95, -5.37, 0.27], "O139": [-4.15, 3.97, 0.64], "Hf52": [-2.52, 2.96, 4.39], "O159": [-0.47, 3.03, 5.04], "O143": [-4.24, 2.7, 3.19], "O108": [-3.27, 1.12, 4.99], "O128": [-6.04, 1.4, -0.13], "O98": [-4.23, -4.26, 1.6], "O132": [6.0, 1.98, 3.12], "O99": [6.01, 3.63, 1.18], "O162": [-6.02, -4.14, -0.17], "O174": [-3.83, 4.53, 4.7], "O186": [-2.6, 3.07, 6.44], "Hf74": [-5.59, 5.25, 1.01], "Hf67": [-5.7, 3.57, 4.42], "O144": [-5.76, 5.39, 3.03]}}, "change of HSE06's formation energy in a cell of twice the area, eV": -0.3, "higher_forms_without_the_electronic_search": {"HSE06": [{"eV_higher": 1.88, "net_spin_moment_mu_B": 0, "new_bonds_angstrom": {"S7–S199": 2.21, "Hf52–O143": 2.3, "Hf53–O180": 2.13, "Hf58–O159": 2.4, "Hf63–O168": 2.65, "Hf77–O121": 2.21, "Hf77–S199": 3.12, "Hf93–O130": 2.22, "O183–S199": 1.58}, "broken_bonds_angstrom": {"Hf77–O183": 3.61, "Hf79–O169": 2.93}}]}}, {"charge": "+3", "formation_energy_eV": {"HSE06": -0.12, "HISS": -0.13}, "in_HSE06": {"net_spin_moment_mu_B": 1, "atoms": [{"atom": "S199", "bonds_angstrom": {"O183": 1.607, "Hf77": 2.777}, "bond_angles_degrees": [101.1], "iao_charge": 0.42}, {"atom": "Hf77", "bonds_angstrom": {"O138": 1.977, "O168": 2.001, "O139": 2.075, "O95": 2.138, "O121": 2.227, "S199": 2.777}, "iao_charge": 1.53, "iao_charge_in_the_clean_stack": 1.57}, {"atom": "O183", "bonds_angstrom": {"S199": 1.607, "Hf53": 2.014}, "bond_angles_degrees": [123.1], "iao_charge": -0.73, "iao_charge_in_the_clean_stack": -0.79}, {"atom": "Hf79", "bonds_angstrom": {"O100": 2.003, "O167": 2.017, "O121": 2.148, "O170": 2.176, "O141": 2.213, "O120": 2.216}, "iao_charge": 1.63, "iao_charge_in_the_clean_stack": 1.58}, {"atom": "O169", "bonds_angstrom": {"Hf54": 2.059, "Hf94": 2.086, "Hf60": 2.126}, "bond_angles_degrees": [100.8, 104.9, 116.3], "iao_charge": -0.77, "iao_charge_in_the_clean_stack": -0.79}], "new_bonds_angstrom": {"Hf52–O143": 2.36, "Hf53–O180": 2.14, "Hf58–O159": 2.51, "Hf77–O121": 2.23, "Hf77–S199": 2.78, "Hf93–O130": 2.21, "O183–S199": 1.61}, "broken_bonds_angstrom": {"Hf77–O183": 3.47, "Hf79–O169": 2.93}, "largest_move_of_a_host_atom_angstrom": {"within 5 Å": 1.45, "beyond": 0.47}, "hirshfeld_spins": {"S199": 0.58, "O183": 0.16}, "hyperfine_couplings_MHz": [{"atom": "S199", "isotope": "S-33", "isotropic": 28.5, "principal_values": [-45.3, -41.6, 172.4]}, {"atom": "O183", "isotope": "O-17", "isotropic": -21.0, "principal_values": [-75.8, 6.3, 6.6]}, {"atom": "S7", "isotope": "S-33", "isotropic": 61.7, "principal_values": [57.7, 58.6, 68.8]}, {"atom": "O95", "isotope": "O-17", "isotropic": -40.6, "principal_values": [-67.8, -27.1, -27.0]}], "localised_orbitals": [{"eV": 1.32, "spin": "down", "filling": 0.0, "share_on_the_near_atoms": 0.86, "largest_shares": {"S199": 0.52, "O183": 0.13}}], "included_correction_for_periodic_images_eV": 0.51, "near_atoms_angstrom": {"S199": [-0.77, 1.51, -0.05], "O183": [0.81, 1.81, -0.05], "O178": [-1.06, -2.05, 0.58], "O157": [1.93, -0.63, 1.61], "Hf73": [0.66, -2.29, 1.48], "Hf69": [-2.58, -0.64, 0.98], "Hf53": [2.02, 1.37, 1.51], "S7": [-1.06, 0.28, -2.81], "O160": [-3.03, 0.89, -0.18], "O110": [0.69, 1.43, 3.02], "S18": [2.11, 0.28, -2.78], "O105": [0.36, -1.68, 3.31], "S39": [0.53, -2.47, -2.78], "O129": [-2.23, -0.87, 2.95], "O95": [-2.29, 2.28, 2.06], "O137": [3.87, -1.4, -0.02], "O170": [2.25, -3.42, 1.07], "Hf77": [-1.78, 3.95, 0.82], "O121": [0.36, 4.5, 0.57], "O120": [2.17, 3.44, 2.1], "O141": [-0.08, -4.15, 2.06], "Hf60": [3.71, -2.09, 2.01], "O139": [-3.77, 3.76, 0.27], "O138": [-2.0, -5.22, 0.09], "O168": [-1.86, 4.71, 2.66], "O169": [3.12, -3.46, 3.52], "Hf79": [1.73, -5.4, 1.82], "O100": [1.13, 5.16, 3.68], "Hf54": [2.91, -2.7, 5.42], "O167": [3.72, 5.37, 2.05], "Hf94": [4.81, -4.69, 3.61]}}, "change of HSE06's formation energy in a cell of twice the area, eV": 0.07}, {"charge": "+2", "formation_energy_eV": {"HSE06": 0.23, "HISS": 0.35, "r²SCAN": 1.33}, "in_HSE06": {"net_spin_moment_mu_B": 0, "atoms": [{"atom": "S199", "bonds_angstrom": {"O183": 1.69, "Hf77": 2.698}, "bond_angles_degrees": [107.5], "iao_charge": 0.02}, {"atom": "Hf77", "bonds_angstrom": {"O138": 1.996, "O168": 2.011, "O139": 2.117, "O95": 2.124, "O121": 2.282, "S199": 2.698}, "iao_charge": 1.53, "iao_charge_in_the_clean_stack": 1.57}, {"atom": "O183", "bonds_angstrom": {"S199": 1.69, "Hf53": 2.028}, "bond_angles_degrees": [87.2], "iao_charge": -0.73, "iao_charge_in_the_clean_stack": -0.79}], "new_bonds_angstrom": {"Hf52–O143": 2.41, "Hf53–O180": 2.26, "Hf58–O159": 2.52, "Hf77–O121": 2.28, "Hf77–S199": 2.7, "Hf93–O130": 2.4, "O183–S199": 1.69}, "broken_bonds_angstrom": {"Hf77–O183": 3.59}, "largest_move_of_a_host_atom_angstrom": {"within 5 Å": 1.71, "beyond": 0.42}, "localised_orbitals": [{"eV": -0.97, "spin": "both", "filling": 1.0, "share_on_the_near_atoms": 0.44, "largest_shares": {"S199": 0.21, "O183": 0.08, "S22": 0.04, "S10": 0.04}}, {"eV": -0.22, "spin": "both", "filling": 1.0, "share_on_the_near_atoms": 0.43, "largest_shares": {"S199": 0.22, "O183": 0.08, "Mo32": 0.04, "Mo6": 0.03}}], "included_correction_for_periodic_images_eV": 0.15, "near_atoms_angstrom": {"S199": [-0.2, 1.8, -0.09], "O178": [-1.04, -2.06, 0.59], "O157": [1.94, -0.56, 1.61], "O183": [1.39, 2.34, -0.31], "Hf73": [0.67, -2.21, 1.5], "Hf53": [1.83, 1.48, 1.47], "Hf69": [-2.6, -0.72, 0.97], "O160": [-2.86, 0.84, -0.13], "S7": [-1.15, 0.24, -2.84], "S18": [2.0, 0.26, -2.8], "O110": [0.61, 1.49, 3.11], "O105": [0.42, -1.61, 3.35], "O129": [-2.21, -0.89, 2.94], "S39": [0.43, -2.5, -2.8], "O95": [-2.27, 2.28, 2.1], "O137": [3.91, -1.36, -0.02], "O170": [2.25, -3.35, 1.06], "Hf77": [-1.63, 3.88, 0.86], "O121": [0.51, 4.65, 0.63], "O139": [-3.67, 3.74, 0.29], "O138": [-1.89, -5.27, 0.12], "O168": [-1.77, 4.69, 2.69]}}, "change of HSE06's formation energy in a cell of twice the area, eV": 0.05, "higher_forms_without_the_electronic_search": {"r²SCAN": [{"eV_higher": 0.06, "net_spin_moment_mu_B": 0, "new_bonds_angstrom": {"Hf53–O180": 2.27, "Hf58–O159": 2.49, "Hf77–O121": 2.28, "Hf77–S199": 2.7, "Hf93–O130": 2.44, "O183–S199": 1.71}, "broken_bonds_angstrom": {"Hf77–O183": 3.6}}, {"eV_higher": 0.22, "net_spin_moment_mu_B": 0, "new_bonds_angstrom": {"Hf53–O180": 2.63, "Hf53–S199": 2.54, "Hf58–O159": 2.57, "Hf73–S199": 2.54, "Hf93–O130": 2.42, "O157–S199": 1.79}}, {"eV_higher": 0.36, "net_spin_moment_mu_B": 0, "new_bonds_angstrom": {"S7–S199": 2.08, "Hf53–O180": 2.7, "Hf53–S199": 2.79, "Hf73–S199": 2.86, "Hf93–O130": 2.72}}]}}, {"charge": "+1", "formation_energy_eV": {"HSE06": 1.76, "HISS": 2.04, "r²SCAN": 2.38}, "in_HSE06": {"net_spin_moment_mu_B": 1, "atoms": [{"atom": "S199", "bonds_angstrom": {"Hf53": 2.577, "Hf73": 2.601}, "bond_angles_degrees": [96.7], "iao_charge": -0.37}], "new_bonds_angstrom": {"Hf53–O180": 2.74, "Hf53–S199": 2.58, "Hf73–S199": 2.6}, "largest_move_of_a_host_atom_angstrom": {"within 5 Å": 1.16, "beyond": 0.36}, "hirshfeld_spins": {"S199": 0.56, "O157": 0.13, "S7": 0.1}, "hyperfine_couplings_MHz": [{"atom": "S199", "isotope": "S-33", "isotropic": 37.1, "principal_values": [-29.6, -27.3, 168.4]}, {"atom": "S7", "isotope": "S-33", "isotropic": 141.6, "principal_values": [133.0, 135.1, 156.7]}, {"atom": "O157", "isotope": "O-17", "isotropic": -58.0, "principal_values": [-103.8, -35.2, -34.9]}, {"atom": "Mo6", "isotope": "Mo-95", "isotropic": -10.9, "principal_values": [-14.6, -10.7, -7.4]}], "localised_orbitals": [{"eV": -0.68, "spin": "down", "filling": 1.0, "share_on_the_near_atoms": 0.36, "largest_shares": {"S199": 0.22, "Mo17": 0.04, "S18": 0.04, "Mo9": 0.03}}, {"eV": 1.59, "spin": "down", "filling": 0.0, "share_on_the_near_atoms": 0.76, "largest_shares": {"S199": 0.47, "O157": 0.11, "S7": 0.08}}], "included_correction_for_periodic_images_eV": 0.01, "near_atoms_angstrom": {"S199": [0.56, -0.1, -0.31], "Hf73": [0.49, -2.02, 1.45], "Hf53": [1.34, 1.75, 1.3], "O178": [-1.32, -2.17, 0.63], "O157": [1.9, -0.41, 1.83], "S7": [-0.7, 0.28, -2.76], "O183": [-0.11, 2.85, 0.51], "Hf69": [-2.8, -0.74, 0.96], "O160": [-3.0, 0.89, -0.06], "O110": [0.45, 1.53, 3.05], "O105": [0.2, -1.45, 3.32], "S18": [2.49, 0.3, -2.83], "S39": [0.91, -2.46, -2.77], "O137": [3.66, -1.22, -0.06], "O129": [-2.42, -0.85, 2.93], "O170": [2.1, -3.13, 1.12], "O95": [-2.56, 2.18, 2.24]}}, "change of HSE06's formation energy in a cell of twice the area, eV": 0.0, "higher_forms_without_the_electronic_search": {"HSE06": [{"eV_higher": 0.13, "net_spin_moment_mu_B": 1, "new_bonds_angstrom": {"Hf53–O180": 2.62, "Hf53–S199": 2.57, "Hf69–S199": 2.7, "Hf73–S199": 2.77}}], "r²SCAN": [{"eV_higher": 0.13, "net_spin_moment_mu_B": 1, "new_bonds_angstrom": {"Hf53–O180": 2.64, "Hf53–S199": 2.57, "Hf69–S199": 2.68, "Hf73–S199": 2.74}}, {"eV_higher": 0.79, "net_spin_moment_mu_B": 1, "new_bonds_angstrom": {"Hf53–S199": 2.58, "Hf69–O95": 2.06, "Hf69–S199": 2.86, "Hf73–S199": 2.67, "Hf77–O160": 2.39, "Hf92–O145": 2.51}, "broken_bonds_angstrom": {"Hf69–O190": 3.58, "Hf75–O95": 3.01, "Hf92–O174": 3.1}}]}}, {"charge": "0", "formation_energy_eV": {"HSE06": 2.42, "HISS": 2.78, "r²SCAN": 2.77}, "in_HSE06": {"net_spin_moment_mu_B": 0, "atoms": [{"atom": "S199", "bonds_angstrom": {"Hf73": 2.509, "Hf53": 2.519, "Hf69": 2.723}, "bond_angles_degrees": [81.2, 94.5, 120.9], "iao_charge": -0.58}], "new_bonds_angstrom": {"Hf53–S199": 2.52, "Hf69–S199": 2.72, "Hf73–S199": 2.51}, "largest_move_of_a_host_atom_angstrom": {"within 5 Å": 0.31, "beyond": 0.29}, "localised_orbitals": [{"eV": -0.57, "spin": "both", "filling": 1.0, "share_on_the_near_atoms": 0.5, "largest_shares": {"S199": 0.29, "O160": 0.05}}, {"eV": -0.2, "spin": "both", "filling": 1.0, "share_on_the_near_atoms": 0.4, "largest_shares": {"S199": 0.24, "O183": 0.05, "Mo12": 0.04}}, {"eV": -0.08, "spin": "both", "filling": 1.0, "share_on_the_near_atoms": 0.55, "largest_shares": {"S199": 0.32, "Hf73": 0.05}}], "included_correction_for_periodic_images_eV": 0.0, "near_atoms_angstrom": {"S199": [0.0, 0.0, 0.0], "Hf73": [0.65, -1.97, 1.42], "Hf53": [1.42, 1.64, 1.28], "O178": [-1.14, -2.34, 0.6], "Hf69": [-2.47, -0.7, 0.89], "O157": [2.11, -0.44, 1.9], "O183": [0.05, 2.91, 0.54], "S7": [-1.17, 0.42, -2.84], "O160": [-3.01, 0.86, -0.17], "S18": [2.0, 0.42, -2.79], "O110": [0.62, 1.48, 3.08], "O105": [0.36, -1.5, 3.32], "S39": [0.43, -2.33, -2.81], "O129": [-2.25, -0.9, 2.9], "O95": [-2.41, 2.11, 2.2], "O137": [3.78, -1.31, 0.0], "O170": [2.23, -3.16, 1.13]}}, "change of HSE06's formation energy in a cell of twice the area, eV": 0.01, "higher_forms_without_the_electronic_search": {"r²SCAN": [{"eV_higher": 0.65, "net_spin_moment_mu_B": 0, "new_bonds_angstrom": {"Hf53–S199": 2.52, "Hf69–O95": 2.07, "Hf69–S199": 2.62, "Hf73–S199": 2.57, "Hf77–O160": 2.36, "Hf92–O145": 2.5}, "broken_bonds_angstrom": {"Hf69–O190": 3.61, "Hf75–O95": 3.05, "Hf92–O174": 3.12}}, {"eV_higher": 0.89, "net_spin_moment_mu_B": 0, "new_bonds_angstrom": {"Hf53–O121": 2.34, "Hf53–S199": 2.59, "Hf58–O159": 2.35, "Hf69–S199": 2.74, "Hf73–S199": 2.46, "Hf77–O121": 1.99, "Hf93–O130": 2.58, "O183–H191": 0.96}, "broken_bonds_angstrom": {"Hf73–O141": 2.99, "Hf77–O183": 4.3, "Hf79–O121": 3.79, "O155–H191": 2.2}}]}}], "to_add_to_HSE06's_formation_energies_eV": {"with S from monolayer MoS₂ that is in equilibrium with the element Mo": 1.45, "with O from amorphous HfO₂ that is in equilibrium with the element Hf": -5.25}, "charges_tried_and_not_held": {"r²SCAN": {"+3": "a hole lay in the stack's own filled states, wholly or in part"}}, "agreement_of_the_functionals": {"formation_energies_of_one_sign": "4 of 7"}, "run_times": ["r²SCAN relaxation in our DFT code (198 atoms): 98 s on 16 vCPUs (AMD EPYC).", "search of the defect's forms with the learned potential PET-MAD, 2 runs (198 atoms): 195 to 196 s each on 16 vCPUs (AMD EPYC).", "r²SCAN single point with a search for lower states in our DFT code (198 atoms): 454 s on 16 vCPUs (AMD EPYC).", "r²SCAN rough single points on the proposed forms in our DFT code, 4 runs (198 atoms): 140 to 227 s each on 16 vCPUs (AMD EPYC 9755, Intel Xeon 6975P-C).", "r²SCAN relaxation in our DFT code, 40 runs (198 atoms): 16 to 58 s each on one H100.", "relaxations with a learned potential, and not DFT, 6 runs (198 atoms): 7 to 15 s each on one shared H100.", "r²SCAN single point with a search for lower states in our DFT code, 6 runs (198 atoms): 17 to 30 s each on one H100.", "HSE06 relaxation in our DFT code (198 atoms): 648 s on 16 vCPUs (AMD EPYC).", "HSE06 single point with a search for lower states in our DFT code (198 atoms): 58 s on one H200.", "HSE06 relaxation in our DFT code, 21 runs (198 to 396 atoms): 26 to 182 s each on one H100.", "HSE06 single point with a search for lower states in our DFT code, 13 runs (198 atoms): 53 to 69 s each on one H100.", "HISS single point with a search for lower states in our DFT code, 8 runs (198 atoms): 73 to 99 s each on one H100.", "TASK single point with a search for lower states in our DFT code, 7 runs (198 atoms): 16 to 29 s each on one H100.", "TASK single point with a search for lower states in our DFT code (198 atoms): 451 s on 16 vCPUs (AMD EPYC).", "HSE06 relaxation in our DFT code (396 atoms): 50 s on one H200."]}